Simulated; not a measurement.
{"material": "amorphous SiO₂/largely crystalline HfO₂ with an oxide layer of 75% Sc and 25% V", "family": "dipole layers between amorphous silica and largely crystalline hafnia", "design": {"dopant": "V", "codopant": "Sc", "share": 75}, "added_cations_1e14_per_cm2": {"Sc": 5.44, "V": 1.81}, "method": "Learned potentials made this structure. NEP89 quenched the two films, and PET-MAD relaxed them, and then, with every mass set to 25 u, melted the middle of the stack at 5000 K, held it at 3200 K for 4.5 ps, cooled it to 1400 K in 9 ps and then to 100 K, and relaxed it. r²SCAN at 500 eV (PAW, Γ point, dipole correction) then relaxed it for up to 12 steps, towards 0.12 eV/Å. Atoms tagged 0 stayed where the potentials put them, and those tagged 2 moved as one body. The undoped stacks' and crystalline oxides' values were calculated beforehand in the DFT code, with the same PAW files. A threshold shift is the vacuum step of a blank, which is the same stack with a layer of HfO₂, less this stack's.", "check_against_measurements": "This method missed its check: for six elements, differences between mean shifts were 0.32 V off, where 0.25 was allowed and predicting no change gives 0.44. That supports a large change's direction, and not its size. The other quantities are unchecked. Measured with Sc alone, in other stacks: −0.05 V for a whole film of its oxide, with fixed charge taken out (Adachi et al., ECS Transactions 11(4), 157, 2007). No measured shift was compared for V.", "limits": "There is no silicon channel, gate metal or fixed charge, and the layer was put at the interface by hand. The potentials have no explicit long-range electrostatics. PET-MAD's energies favour large dipoles more than r²SCAN's do, so it probably exaggerates differences between layers. The slab's free faces can set its gap. The melt's height is fixed by an assumed volume for each oxide, which the added thickness mostly repeats.", "note": "This is one small glass. Its step scatters from glass to glass by 0.6 to 1.2 V, depending on the layer, so only the mean of many is a prediction. A state's shares are as the DFT code divides it among the atoms, and another division would give other shares.", "zero_of_the_shifts": "The blank only adds HfO₂ to HfO₂, which should shift nothing, yet its vacuum step lies 0.26 ± 0.05 V from that of the stack with no layer, for an unknown cause. So the zero of these shifts is unsure by about that much, and those from the blank were mostly more negative than the measured ones. This layer's mean shift is negative from the blank and positive from the stack with no layer, so the calculation doesn't show which way it moves a threshold.", "threshold_shift_of_all_cells_V": {"mean": -0.195, "standard_error": 0.083, "cells": 126, "mean_from_the_stack_with_no_layer": 0.074}, "r2SCAN": {"vacuum_step_hafnia_less_silica_eV": -2.667, "slab_gap_eV": 1.14, "highest_filled_state_shares": {"O": 0.95, "Si": 0.04, "Hf": 0.0, "Sc": 0.01, "V": 0.0}, "lowest_empty_state_shares": {"O": 0.21, "Si": 0.0, "Hf": 0.03, "Sc": 0.0, "V": 0.76}, "threshold_shift_V": 1.701, "largest_force_left_eV_per_angstrom": 0.075, "dopants": {"Sc": {"effective_coordination_number": 4.91, "oxygen_bond_angstrom": 2.092, "share_of_its_oxygens_on_Si": 0.5, "share_of_its_oxygens_on_Hf": 0.62}, "V": {"effective_coordination_number": 4.02, "oxygen_bond_angstrom": 1.758, "share_of_its_oxygens_on_Si": 0.11, "share_of_its_oxygens_on_Hf": 0.78}}, "Si_O_Si_bridges": 38, "oxygens_on_one_Si": 20, "O_O_bonds": 0}, "HSE06_on_that_structure": {"vacuum_step_hafnia_less_silica_eV": -2.793, "slab_gap_eV": 2.494}, "structure_from_the_learned_potentials": {"cell_angstrom": [10.5, 10.5, 29.0], "elements": "O Si Si Si O O O Si O O O O O O O Si O O Si Si O O Si O O Si O O Si O Si O Si O Si O O O Si O O O O O Si Si O O O Si O O O O Si O O Si O O O O O Si O Si O Si Si Si O O O O Hf O O O Hf Hf O Hf O Hf Hf O O Hf O O O O Hf O O O O Hf Hf O O O Hf O O Hf O O O O Hf O Hf Hf O O Hf Hf Hf O O O O O O O O O Hf O O Hf Hf Hf Hf O O O O Hf O O O O Sc O Sc Sc O Sc O O O Sc O Sc O V O O O O V O O O", "tags": "0001010110010101001110110111000101111000000100001001010101111010110001011212121111122222121211121222222211212221121212112122121111212212112221111111111111111111111111", "positions_angstrom": [[7.743, 0.365, 5.562], [9.655, 6.299, 8.18], [7.18, 1.645, 6.437], [0.172, 7.382, 14.641], [1.966, 5.513, 5.764], [2.808, 4.032, 9.698], [10.245, 7.582, 7.395], [1.909, 9.013, 10.278], [0.983, 7.728, 10.463], [6.762, 8.245, 5.367], [7.498, 1.3, 8.015], [9.72, 1.675, 10.274], [8.402, 5.485, 7.53], [0.349, 7.728, 13.096], [0.429, 5.288, 8.102], [8.77, 2.442, 11.314], [3.124, 0.401, 6.788], [3.268, 7.054, 7.526], [4.625, 9.024, 12.152], [5.052, 6.316, 11.107], [8.627, 5.937, 12.297], [9.973, 4.476, 5.81], [8.069, 5.399, 10.87], [6.448, 5.532, 10.795], [5.882, 6.712, 7.355], [5.102, 3.716, 13.693], [8.394, 9.278, 12.184], [7.225, 9.949, 10.05], [1.796, 0.036, 7.658], [5.55, 1.588, 6.237], [4.544, 6.226, 8.113], [0.977, 5.724, 18.275], [3.195, 3.532, 8.204], [9.002, 6.399, 9.773], [0.15, 2.956, 13.858], [1.67, 2.159, 11.111], [4.27, 3.108, 12.467], [1.057, 1.199, 8.552], [6.973, 10.341, 8.564], [4.412, 6.795, 5.228], [4.245, 4.676, 7.73], [9.366, 8.758, 5.376], [4.045, 2.17, 8.313], [3.817, 5.756, 12.039], [7.913, 9.271, 5.956], [8.308, 4.665, 6.133], [7.144, 5.593, 5.329], [2.264, 9.379, 8.704], [1.898, 8.32, 17.562], [2.872, 6.86, 5.948], [5.365, 10.351, 8.206], [4.477, 6.601, 9.646], [7.734, 9.245, 7.605], [3.313, 9.119, 11.195], [6.051, 6.814, 5.743], [0.914, 10.226, 10.767], [7.751, 3.126, 6.107], [7.304, 10.303, 11.633], [7.596, 1.41, 11.74], [3.588, 7.586, 19.712], [6.628, 4.101, 13.42], [1.903, 3.441, 7.192], [1.678, 6.899, 15.073], [0.908, 4.65, 6.67], [4.348, 4.94, 14.519], [8.728, 9.113, 16.139], [0.64, 10.018, 6.687], [0.274, 8.526, 6.196], [4.538, 0.976, 7.355], [0.765, 1.228, 10.175], [1.712, 7.989, 5.558], [9.478, 6.319, 14.943], [8.864, 7.601, 19.952], [2.214, 5.816, 21.951], [9.92, 2.321, 19.53], [10.187, 2.32, 21.744], [4.599, 7.247, 15.806], [2.215, 9.316, 21.954], [4.84, 2.522, 19.724], [4.754, 5.851, 19.675], [8.649, 0.455, 19.54], [2.256, 4.013, 18.479], [3.514, 10.032, 18.705], [3.68, 9.315, 23.351], [6.345, 0.572, 22.249], [7.46, 2.323, 21.952], [4.932, 5.821, 21.767], [6.345, 7.57, 22.25], [6.056, 5.912, 18.128], [4.975, 0.569, 23.724], [0.914, 7.634, 19.966], [7.791, 4.072, 23.768], [9.972, 9.444, 19.449], [6.123, 4.11, 20.038], [0.854, 3.96, 20.085], [7.457, 9.321, 21.954], [0.761, 2.552, 17.874], [3.68, 2.314, 23.351], [8.937, 2.32, 23.332], [10.229, 7.57, 23.699], [7.789, 0.573, 23.767], [10.186, 5.819, 21.744], [3.679, 5.815, 23.349], [4.932, 9.32, 21.768], [3.582, 4.234, 20.003], [2.006, 0.625, 18.157], [2.532, 7.564, 23.768], [5.009, 2.471, 14.846], [2.532, 4.065, 23.767], [4.976, 7.566, 23.724], [1.1, 0.565, 22.232], [5.56, 0.412, 16.475], [2.627, 3.795, 11.656], [1.1, 4.065, 22.229], [3.934, 3.544, 17.071], [2.532, 0.564, 23.772], [9.946, 5.742, 19.631], [8.937, 5.819, 23.332], [8.225, 4.891, 14.444], [1.346, 3.888, 13.288], [10.231, 4.067, 23.7], [8.644, 5.832, 18.075], [10.228, 0.57, 23.7], [4.976, 4.068, 23.726], [5.861, 0.664, 20.012], [4.933, 2.322, 21.768], [3.011, 2.102, 19.068], [8.946, 8.671, 17.728], [4.946, 9.262, 19.684], [6.402, 9.232, 18.266], [2.215, 2.314, 21.954], [7.484, 7.442, 18.511], [1.1, 7.566, 22.23], [8.936, 9.319, 23.332], [7.168, 0.709, 17.966], [7.459, 5.82, 21.952], [3.379, 5.812, 18.018], [8.846, 3.998, 19.766], [7.79, 7.57, 23.766], [6.345, 4.071, 22.25], [10.185, 9.32, 21.744], [6.992, 4.712, 16.055], [0.84, 0.534, 20.044], [3.034, 1.166, 16.386], [9.743, 7.831, 11.58], [7.324, 8.401, 15.716], [7.475, 4.176, 18.119], [3.368, 6.781, 14.125], [4.21, 8.743, 13.73], [9.992, 1.642, 16.319], [10.081, 8.766, 15.369], [8.388, 0.232, 16.281], [5.51, 7.72, 11.757], [4.982, 5.371, 16.408], [8.33, 3.826, 10.589], [5.436, 8.964, 15.436], [8.557, 2.351, 17.821], [4.535, 1.932, 16.376], [9.535, 2.857, 12.674], [0.178, 0.008, 17.682], [6.122, 7.496, 20.144], [9.587, 3.539, 15.06], [2.123, 7.181, 18.631], [0.54, 1.612, 14.668], [5.748, 10.202, 12.208], [5.934, 2.36, 17.951]]}, "structure_after_r2SCAN": {"cell_angstrom": [10.5, 10.5, 29.0], "elements": "O Si Si Si O O O Si O O O O O O O Si O O Si Si O O Si O O Si O O Si O Si O Si O Si O O O Si O O O O O Si Si O O O Si O O O O Si O O Si O O O O O Si O Si O Si Si Si O O O O Hf O O O Hf Hf O Hf O Hf Hf O O Hf O O O O Hf O O O O Hf Hf O O O Hf O O Hf O O O O Hf O Hf Hf O O Hf Hf Hf O O O O O O O O O Hf O O Hf Hf Hf Hf O O O O Hf O O O O Sc O Sc Sc O Sc O O O Sc O Sc O V O O O O V O O O", "tags": "0001010110010101001110110111000101111000000100001001010101111010110001011212121111122222121211121222222211212221121212112122121111212212112221111111111111111111111111", "positions_angstrom": [[7.743, 0.365, 5.562], [9.655, 6.299, 8.18], [7.18, 1.645, 6.437], [0.6, 7.176, 14.443], [1.966, 5.513, 5.764], [2.808, 4.076, 9.678], [10.245, 7.582, 7.395], [2.02, 8.995, 10.266], [1.104, 7.698, 10.353], [6.762, 8.245, 5.367], [7.498, 1.3, 8.015], [9.919, 1.707, 10.43], [8.402, 5.485, 7.53], [0.7, 7.464, 12.886], [0.429, 5.288, 8.102], [8.904, 2.48, 11.377], [3.124, 0.401, 6.788], [3.268, 7.054, 7.526], [4.759, 9.022, 12.121], [5.2, 6.32, 11.052], [8.819, 5.899, 12.246], [9.973, 4.476, 5.81], [8.191, 5.383, 10.843], [6.584, 5.541, 10.746], [5.882, 6.712, 7.355], [5.518, 3.583, 13.472], [8.572, 9.239, 12.126], [7.264, 10.025, 10.066], [1.796, 0.036, 7.658], [5.55, 1.588, 6.237], [4.544, 6.226, 8.113], [1.599, 5.61, 17.993], [3.195, 3.532, 8.204], [9.066, 6.405, 9.768], [0.507, 2.891, 13.742], [1.951, 2.054, 11.075], [4.638, 3.029, 12.255], [1.057, 1.199, 8.552], [6.973, 10.341, 8.564], [4.412, 6.795, 5.228], [4.245, 4.676, 7.73], [9.366, 8.758, 5.376], [4.045, 2.17, 8.313], [4.025, 5.702, 12.012], [7.913, 9.271, 5.956], [8.308, 4.665, 6.133], [7.144, 5.593, 5.329], [2.264, 9.379, 8.704], [2.548, 8.197, 17.273], [2.872, 6.86, 5.948], [5.365, 10.351, 8.206], [4.537, 6.615, 9.642], [7.734, 9.245, 7.605], [3.456, 9.125, 11.15], [6.051, 6.814, 5.743], [1.026, 10.187, 10.806], [7.751, 3.126, 6.107], [7.474, 10.292, 11.647], [7.806, 1.391, 11.858], [4.212, 7.467, 19.427], [7.03, 4.0, 13.197], [1.903, 3.441, 7.192], [2.086, 6.707, 14.911], [0.908, 4.65, 6.67], [4.768, 4.76, 14.35], [9.248, 8.99, 15.862], [0.64, 10.018, 6.687], [0.274, 8.526, 6.196], [4.538, 0.976, 7.355], [0.922, 1.19, 10.199], [1.712, 7.989, 5.558], [9.901, 6.136, 14.793], [9.494, 7.469, 19.663], [2.852, 5.701, 21.658], [10.543, 2.186, 19.253], [10.825, 2.206, 21.451], [5.189, 7.108, 15.53], [2.852, 9.201, 21.661], [5.452, 2.406, 19.433], [5.375, 5.731, 19.389], [9.272, 0.312, 19.291], [2.873, 3.88, 18.188], [4.149, 9.914, 18.422], [4.318, 9.2, 23.058], [6.982, 0.457, 21.956], [8.098, 2.208, 21.659], [5.57, 5.706, 21.474], [6.982, 7.455, 21.957], [6.669, 5.795, 17.851], [5.613, 0.454, 23.431], [1.555, 7.534, 19.678], [8.428, 3.957, 23.475], [10.581, 9.316, 19.152], [6.748, 3.985, 19.75], [1.485, 3.838, 19.804], [8.095, 9.206, 21.662], [1.38, 2.408, 17.603], [4.318, 2.2, 23.058], [9.575, 2.205, 23.039], [10.867, 7.455, 23.406], [8.427, 0.458, 23.474], [10.823, 5.704, 21.451], [4.317, 5.7, 23.056], [5.57, 9.206, 21.475], [4.209, 4.112, 19.713], [2.624, 0.492, 17.887], [3.17, 7.45, 23.475], [5.536, 2.294, 14.577], [3.17, 3.95, 23.474], [5.613, 7.452, 23.432], [1.738, 0.45, 21.939], [6.144, 0.265, 16.215], [2.912, 3.699, 11.588], [1.738, 3.95, 21.936], [4.534, 3.402, 16.83], [3.17, 0.45, 23.479], [10.567, 5.612, 19.333], [9.575, 5.704, 23.039], [8.721, 4.688, 14.178], [1.646, 3.868, 13.17], [10.868, 3.952, 23.407], [9.255, 5.698, 17.797], [10.866, 0.455, 23.407], [5.613, 3.954, 23.433], [6.487, 0.547, 19.733], [5.571, 2.207, 21.476], [3.62, 1.968, 18.815], [9.532, 8.558, 17.447], [5.572, 9.143, 19.401], [7.019, 9.108, 18.011], [2.853, 2.199, 21.661], [8.099, 7.309, 18.224], [1.737, 7.451, 21.937], [9.574, 9.204, 23.039], [7.755, 0.574, 17.704], [8.097, 5.706, 21.66], [3.993, 5.694, 17.741], [9.484, 3.873, 19.486], [8.428, 7.455, 23.473], [6.982, 3.956, 21.957], [10.823, 9.205, 21.451], [7.519, 4.5, 15.823], [1.468, 0.412, 19.766], [3.609, 1.031, 16.119], [9.95, 7.777, 11.506], [7.833, 8.296, 15.48], [8.093, 4.034, 17.818], [3.774, 6.642, 13.988], [4.373, 8.685, 13.681], [10.558, 1.483, 16.084], [10.589, 8.622, 15.095], [8.95, 0.111, 16.024], [5.65, 7.719, 11.712], [5.571, 5.236, 16.148], [8.444, 3.806, 10.571], [5.928, 8.855, 15.138], [9.154, 2.19, 17.595], [5.12, 1.782, 16.13], [9.676, 3.065, 12.725], [0.791, -0.129, 17.412], [6.75, 7.369, 19.865], [10.123, 3.415, 15.068], [2.749, 7.059, 18.353], [0.902, 1.444, 14.304], [5.938, 10.156, 12.291], [6.523, 2.215, 17.66]]}, "run_times": ["melt and quench of 2 cells with the learned potential PET-MAD, 64 runs (166 atoms): 2,687 to 6,491 s each on 4 vCPUs (AMD EPYC, Intel Xeon).", "r²SCAN relaxation, 128 runs (166 atoms): 112 to 1,077 s each on 16 vCPUs (AMD EPYC, Intel Xeon).", "HSE06 single point, 4 runs (166 atoms): 555 to 1,062 s each on 16 vCPUs (AMD EPYC, Intel Xeon)."]}